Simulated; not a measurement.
{"formula": "RaCoOsO6", "space_group": "P312", "property": "relaxed structure and formation energy", "method": {"name": "r²SCAN+U (U = 2.3 eV on Co)", "program": "dft", "known_error": "On oxides and halides with a U in our tests, it missed measured formation enthalpies by 0.03 eV per atom and volumes by 1% on average."}, "notes": ["DFT took every step of the relaxation. No distortion of lower symmetry was looked for, except any that an order of spins or orbitals brings, so the crystal may be unstable against one.", "The values with spin–orbit coupling rest on a further run, with no atom moved and the spins started along c. All the others leave it out.", "The hull is built from a list of measured and predicted phases of these elements, in the same method. Most of those were relaxed by a learned potential and then loosely by DFT, which in a few left the potential's cell as it was.", "The energies of the metals with a U, and of O₂, F₂ and Cl₂, each have a shift that is fitted to measured formation enthalpies.", "The formation energy is relative to bcc Ra, Co's fitted energy, hcp Os and O₂'s fitted energy.", "Our list of phases has no other structure of this formula, so none was compared.", "Nearly all the compounds of Ra from which the hull is built are copies of like elements' compounds, so a missing competing phase is likelier than usual.", "Radium has no stable isotope, so this crystal is radioactive.", "Its gap is called direct or indirect in the zone of the magnetic cell, which is twice as large as the crystal's primitive cell and folds its bands.", "With spin–orbit coupling a gap in r²SCAN+U is usually too narrow, so it needn't be nearer the real one than the gap without.", "The magnetic orders were compared without spin–orbit coupling, which is strong on Os, and can change which is lowest.", "r²SCAN+U can choose the wrong magnetic order, or give one to a crystal that really has none."], "caution": "Some of these results are doubtful; see the notes after them.", "structure": {"cell": {"a": 5.101, "c": 5.827}, "sites": [["Ra", "1a", 0, 0, 0], ["Co", "1d", "1/3", "2/3", 0.5], ["Os", "1f", "2/3", "1/3", 0.5], ["O", "6l", -0.0009, 0.397, 0.6818]], "relaxed_in": "r²SCAN+U (U = 2.3 eV on Co)", "before_relaxation": {"source": "a guess, made by putting other elements into another crystal's structure, with its cell estimated from like compounds, by learned potentials and a fit to DFT's volumes", "space_group": "P312", "cell": {"a": 5.13, "c": 5.706}, "sites": [["Ra", "1a", 0, 0, 0], ["Co", "1d", "1/3", "2/3", 0.5], ["Os", "1f", "2/3", "1/3", 0.5], ["O", "6l", 0.0003, 0.3907, 0.6848]]}}, "values": {"formation_energy_eV_per_atom": -1.683, "energy_above_hull_meV_per_atom": 12, "band_gap_eV": 0.77, "gap_is_direct": false, "least_direct_gap_eV": 0.88, "density_g_per_cm3": 7.22, "volume_Å3_per_atom": 14.59, "magnetic_order": "antiferromagnetic", "kind_of_order_is_decided_in_this_method": true, "net_moment_μB_per_formula_unit": 0.0, "formation_energy_with_spin_orbit_eV_per_atom": -1.685, "band_gap_with_spin_orbit_eV": 0.65, "dimensions_of_bonding": 3, "is_polar": false, "nearest_neighbours_Å": {"Os–O": 1.88, "Co–O": 1.89, "Ra–O": 2.75}, "neighbours": {"Ra": "6 O at 2.75 Å [RaO₆ octahedron, angles 79 to 101°; 6 more O at 3.59 Å]", "Co": "6 O at 1.89 Å [CoO₆ octahedron, angles 77 to 102°]", "Os": "6 O at 1.88 Å [OsO₆ octahedron, angles 78 to 102°]", "O": "1 Os at 1.88 Å, 1 Co at 1.89 Å (Os–O–Co 103°) and 1 Ra at 2.75 Å"}, "shortest_distances_of_other_pairs_Å": {"Co–Os": 2.95}, "lowest_mixture_of_other_formulas": [{"formula": "Ra4CoOs2O12", "space_group": "R-3m", "share_of_atoms": 0.528, "formation_energy_eV_per_atom": -2.128, "structure_is_by_analogy": true}, {"formula": "OsO4", "space_group": "C2/c", "share_of_atoms": 0.278, "formation_energy_eV_per_atom": -1.141, "structure_is_from": "the Materials Project"}, {"formula": "Co3O4", "space_group": "Fd-3m", "share_of_atoms": 0.194, "formation_energy_eV_per_atom": -1.309, "structure_is_from": "the Materials Project"}], "energy_above_that_mixture_meV_per_atom": 12}, "notes_on_the_results": {"notes": ["Through its 6 O, Ra shares corners with 6 Co and 6 Os. Through its 6 O, Co shares edges with 3 Os, and corners with 6 Ra. Through its 6 O, Os shares edges with 3 Co, and corners with 6 Ra.", "The relaxed crystal is itself among the listed phases, one built by analogy with a form of BaCoOsO₆.", "Occupations of the d shells' natural orbitals, out of 1 for each spin, with U = 2.3 eV on Co: Co, 0.99, 0.97, 0.96, 0.36, 0.34 in both spins.", "The crystal has moments on Os, which has no U, and in our tests on such compounds the gap in r²SCAN+U was typically a third of HSE06's."]}, "run_times": {"relaxation_and_ground_state": ["r²SCAN+U single point, 26 runs: from 20 s (9 atoms, 150 k-points, light settings) to 7.2 min (9 atoms, 81 k-points, spin-polarised) on 4 vCPUs (Intel Xeon), summing to 45 min.", "r²SCAN+U single point, 5 runs (18 atoms, spin-polarised): from 11 s (96 k-points, light settings) to 2.9 min (256 k-points) on 16 vCPUs, summing to 5.9 min.", "r²SCAN+U search for the lowest filling of the orbitals, 2 runs (9 atoms, 3×3×3 k-mesh, spin-polarised, light settings): 3.0 to 3.1 min each on 4 vCPUs (Intel Xeon).", "r²SCAN+U relaxation (9 atoms, 150 k-points, spin-polarised, 6 steps): 32 s on 16 vCPUs (AMD EPYC).", "r²SCAN+U single point with band energies, 4 runs (18 atoms, spin-polarised): from 38 s (45 k-points, bands at 14 k-points) to 3.5 min (256 k-points, bands at 156 k-points) on 16 vCPUs, summing to 6.9 min.", "r²SCAN+U+SOC single point with band energies, 2 runs (18 atoms, 45 k-points): 3.7 min (bands at 14 k-points) and 17 min (with a search for the band edges over many further k-points) on 16 vCPUs (Intel Xeon).", "Together these used 12 vCPU-hours."]}}